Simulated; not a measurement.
{"formula": "KTl2NiBr6", "space_group": "P2_1/c", "property": "Bader charges", "method": {"name": "r²SCAN+U+rVV10 (U = 2.4 eV on Ni), with Bader's analysis of the density", "program": "our DFT code", "known_error": "In our tests on over 100 crystals, our DFT code's and VASP's mean charges of an element differed by 0.01 e in the median, and by about 0.3 e at most, in perchlorates, where our DFT code's match a calculation with all the electrons."}, "notes": ["Sites are numbered by element in the order of the structure's list, and are given only where an element's atoms differ by 0.05 e or more.", "A Bader charge is not an oxidation state: in a salt it's usually smaller, and in an alloy it also counts how the atoms share the space.", "Our own script averages the atoms' charges, and gives any maximum of the density on a bond between two like atoms of a non-metal or metalloid to those atoms.", "Electrons between the atoms, as in an electride, count as an atom's unless the density has a maximum there.", "The values leave out spin–orbit coupling.", "The remaining notes are on the crystal's structure and ground state.", "r²SCAN+U+rVV10 can choose the wrong magnetic order, or give one to a crystal that really has none."], "caution": "The crystal's structure or ground state is in some doubt; see the notes after the results.", "structure": {"cell": {"a": 7.045, "b": 8.032, "c": 12.498, "beta": 122.4}, "sites": [["K", "2a", 0, 0, 0], ["Tl", "4e", 0.2008, 0.0939, 0.7422], ["Ni", "2d", 0.5, 0, 0.5], ["Br", "4e", 0.1482, 0.1562, 0.4482], ["Br", "4e", 0.2817, 0.7783, 0.9187], ["Br", "4e", 0.4294, 0.067, 0.2791]], "relaxed_in": "r²SCAN+U+rVV10 (U = 2.4 eV on Ni)", "starting_structure": "a calculated one from the Alexandria database"}, "values": {"mean_charges_e": {"K": 0.83, "Tl": 0.77, "Ni": 1.04, "Br": -0.57}, "charges_of_unlike_sites_e": {"Br1": -0.58, "Br2": -0.59, "Br3": -0.54}, "mean_basin_volumes_Å3": {"K": 20.8, "Tl": 28.1, "Ni": 11.3, "Br": 35.0}}, "ground_state": {"method": "r²SCAN+U+rVV10", "program": "our DFT code", "energy_above_hull_meV_per_atom": 92, "magnetic_order": "antiferromagnetic"}, "notes_on_the_results": {"notes": ["The remaining notes are on the crystal's structure and ground state.", "The crystal's relaxation moved far from the starting structure.", "The crystal comes out as a metal with its U, which suits insulators: a U favours moments, and an order of charges or orbitals that would open a gap can be missed."]}, "run_times": {"this_property": ["Our DFT code, r²SCAN+U+rVV10 single point with Bader charges (40 atoms, 96 k-points, spin-polarised): 1.8 min on 32 vCPUs (AMD EPYC)."]}}